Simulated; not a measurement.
{"formula": "Tb4FeGa6Ge6", "space_group": "Im-3m", "property": "magnetic ground state among collinear orders", "method": {"name": "r²SCAN", "program": "our DFT code", "known_error": "On metals of V to Ni other than oxides and halides in our tests, it told rightly whether a magnet has a net moment or is an antiferromagnet in 82 of 96, made strong magnets' net moments 14% too large on average, and gave moments to 13 of 22 that have no magnetic order. Its competing phases and elements may have used any of our builds. Put on one zero, their energies agreed within 0.13 meV per atom in nine of ten, but about one magnetic run in fifty ended in another state."}, "notes": ["The moments are spins alone, and a site's is that within a sphere whose radius is about 0.4 of its atom's shortest bond.", "Tb is calculated as trivalent, with its 4f electrons held in the core, so their moment and levels are left out. Its PAW file is pslibrary's, regenerated with an added f projector that was set by agreement with VASP.", "r²SCAN puts the magnetic metals Cr, Fe and Co too low in energy beside many of their compounds, so one that has been made can seem unstable, most of all where that element is among its competing phases.", "Plain r²SCAN's moments in the antiferromagnetic metals that we tested were about right where the measured ones are large, but 1 to 2 μB too high where those are about 2 μB or less. Plain r²SCAN also gives moments, small or large, to many metals that have no magnetic order."], "caution": "Some of these results are doubtful; see the notes after them.", "structure": {"cell": {"a": 8.592}, "sites": [["Tb", "8c", 0.25, 0.25, 0.25], ["Fe", "2a", 0, 0, 0], ["Ga", "12d", 0.25, 0, 0.5], ["Ge", "12e", 0.2916, 0, 0]], "relaxed_in": "r²SCAN", "starting_structure": "a calculated one from the Materials Project"}, "values": {"magnetic_order_without_4f_moments": "antiferromagnetic", "kind_of_order_is_decided_in_this_method": true, "net_moment_without_4f_moments_μB_per_formula_unit": 0.0, "site_moments_without_4f_moments_μB": {"Fe": [2.37, -2.37]}, "list_of_orders": [{"order": "the ground state's order (spins opposed in all of the Fe–Fe pairs at 7.44 Å)", "energy_meV_per_magnetic_atom": -146}, {"order": "spins opposed in half of the Fe–Fe pairs at 7.44 Å", "energy_meV_per_magnetic_atom": -36}, {"order": "parallel spins", "energy_meV_per_magnetic_atom": 0}, {"order": "no moments", "energy_meV_per_magnetic_atom": 159}]}, "ground_state": {"method": "r²SCAN", "program": "our DFT code", "energy_above_hull_meV_per_atom": 73}, "notes_on_the_results": {"notes": ["By their coarse meshes of k-points, the list's energies can be several meV off.", "Spins are opposed in all of the Fe–Fe pairs at 7.44 Å and in none at 8.59 Å. The spins form alternating (100) layers, 4.3 Å apart. With its spins parallel, the net moment is 1.89 μB per formula unit, which counts the spin outside the spheres too.", "This is the lowest state found from four collinear starts. The list's distances and energies, per Fe, are from rougher runs with fewer k-points, on the structure relaxed from parallel spins. With the two compared states relaxed and with the full k-points, this state lies 127 meV per Fe below parallel spins."]}}